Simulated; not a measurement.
{"formula": "BaAgNbS4", "space_group": "P2_1/m", "property": "relaxed structure and formation energy", "method": {"name": "r²SCAN+rVV10", "program": "dft", "known_error": "On compounds with a large volume per atom in our tests, it missed measured formation enthalpies by 0.06 eV per atom and volumes by 1.7% on average. Its competing phases and elements may have used any of our builds. Put on one zero, their energies agreed within 0.13 meV per atom in nine of ten, but about one magnetic run in fifty ended in another state."}, "notes": ["The hull is built from a list of measured and predicted phases of these elements, in the same method. Most of those were relaxed by a learned potential and then loosely by DFT, which in a few left the potential's cell as it was.", "In our tests the cohesive energies of 22 transition metals missed by 0.4 eV per atom on average, and a compound carries its elements' errors in proportion.", "A label such as S1 counts that element's sites, in the structure's order.", "The formation energy is relative to fcc Ag, bcc Ba, bcc Nb and orthorhombic S₈.", "Our list of phases has no other structure of this formula, so none was compared.", "r²SCAN+rVV10 puts Cu's and Ag's filled d levels too high, so such a compound's gap is typically 0.6 to 1.1 eV too narrow, and can close."], "values": {"formation_energy_eV_per_atom": -1.253, "energy_above_hull_meV_per_atom": 64, "cohesive_energy_eV_per_atom": 4.75, "band_gap_eV": 1.98, "gap_is_direct": false, "least_direct_gap_eV": 2.15, "density_g_per_cm3": 4.33, "volume_Å3_per_atom": 25.55, "magnetic_order": "none", "dimensions_of_bonding": 3, "is_polar": false, "nearest_neighbours_Å": {"Nb–S": 2.27, "Ag–S": 2.5, "Ba–S": 3.13}, "neighbours": {"Ag": "4 S (1 at 2.50, 2 at 2.64 and 1 at 2.75 Å) and 2 Nb at 3.02 and 3.14 Å [AgS₄, with angles of 86, 94, 97 and 136°]", "Ba": "9 S at 3.13 to 3.62 Å", "Nb": "4 S (1 at 2.27, 2 at 2.28 and 1 at 2.31 Å) and 2 Ag at 3.02 and 3.14 Å [NbS₄ tetrahedron, angles 104 to 114°]", "S1": "1 Nb at 2.31 Å, 1 Ag at 2.75 Å (Nb–S–Ag 73°) and 4 Ba (1 at 3.16, 1 at 3.60 and 2 at 3.62 Å)", "S2": "1 Nb at 2.27 Å, 1 Ag at 2.50 Å (Nb–S–Ag 79°) and 1 Ba at 3.13 Å", "S3": "1 Nb at 2.28 Å, 1 Ag at 2.64 Å (Nb–S–Ag 79°) and 2 Ba at 3.19 and 3.45 Å"}, "shortest_distances_of_other_pairs_Å": {"Ba–Nb": 3.74, "Ag–Ba": 3.93}, "lowest_mixture_of_other_formulas": [{"formula": "Ba8Nb7S24", "space_group": "P2_1/c", "share_of_atoms": 0.405, "formation_energy_eV_per_atom": -1.746, "structure_is_from": "the Materials Project"}, {"formula": "Ba3Nb2S9", "space_group": "P2_1/c", "share_of_atoms": 0.218, "formation_energy_eV_per_atom": -1.677, "structure_is_by_analogy": true}, {"formula": "AgNbS3", "space_group": "Cmcm", "share_of_atoms": 0.195, "formation_energy_eV_per_atom": -0.812, "structure_is_by_analogy": true}, {"formula": "BaAg8S5", "space_group": "P2_1/m", "share_of_atoms": 0.182, "formation_energy_eV_per_atom": -0.47, "structure_is_from": "the Materials Project"}], "energy_above_that_mixture_meV_per_atom": 64}, "structure": {"cell": {"a": 6.093, "b": 7.125, "c": 8.524, "beta": 104.82}, "sites": [["Ag", "2e", 0.2096, 0.25, 0.3714], ["Ba", "2e", 0.2546, 0.25, 0.9194], ["Nb", "2e", 0.6991, 0.25, 0.3147], ["S", "2e", 0.8575, 0.25, 0.0959], ["S", "2e", 0.9565, 0.25, 0.5602], ["S", "4f", 0.4621, -0.0022, 0.2716]], "relaxed_in": "r²SCAN+rVV10", "before_relaxation": {"source": "a calculated one from the Alexandria database", "space_group": "P2_1/m", "cell": {"a": 6.124, "b": 7.898, "c": 8.458, "beta": 103.24}, "sites": [["Ag", "2e", 0.202, 0.25, 0.3364], ["Ba", "2e", 0.2715, 0.25, 0.9019], ["Nb", "2e", 0.7018, 0.25, 0.2999], ["S", "2e", 0.8596, 0.25, 0.0761], ["S", "2e", 0.9626, 0.25, 0.5413], ["S", "4f", 0.4684, 0.0174, 0.265]]}}, "notes_on_the_results": {"notes": ["DFT reaches this structure both by itself and after a learned potential has taken the relaxation's first steps. No distortion of lower symmetry was looked for, except any that an order of spins or orbitals brings, so the crystal may be unstable against one.", "Through its 4 S, Ag shares a face with 1 Ba, edges with 2 Nb, and corners with 6 Ba. Through its 9 S, Ba shares faces with 1 Ag, 2 Ba and 1 Nb, edges with 2 Ba and 2 Nb, and corners with 6 Ag, 4 Ba and 2 Nb. Through its 4 S, Nb shares a face with 1 Ba, edges with 2 Ag and 2 Ba, and corners with 2 Ba.", "No moments survive from a start with parallel spins.", "The band gap is indirect, from a point near k = (0.5, 0.08, 0) to Γ. The least direct gap lies at the zone-boundary point k = (0.5, 0, 0). Here k is in the reciprocal axes of the conventional cell."]}, "run_times": {"relaxation_and_ground_state": ["The learned potential PET-MAD, first guess at the structure, which DFT may not use (14 atoms): 14 s on 4 vCPUs (AMD EPYC).", "r²SCAN+rVV10 single point, 2 runs (14 atoms, 24 k-points, spin-polarised): 17 to 20 s each on 4 vCPUs (AMD EPYC).", "r²SCAN+rVV10 single point (14 atoms, 120 k-points): 10 s on 16 vCPUs (AMD EPYC).", "r²SCAN+rVV10 relaxation, 3 runs (14 atoms): from 7 s (24 k-points, 2 steps) to 12 s (24 k-points, 7 steps) on 16 vCPUs (AMD EPYC), summing to 27 s.", "r²SCAN+rVV10 single point with band energies, 3 runs (14 atoms, 24 k-points): from 8 s (bands at 42 k-points) to 9 s (bands at 87 k-points) on 16 vCPUs (AMD EPYC), summing to 25 s.", "Together these used 20 vCPU-minutes."]}}